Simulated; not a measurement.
{"formula": "Fe3Pt", "space_group": "Pm-3m", "property": "relaxed structure and ground state", "method": {"name": "rVV10", "program": "VASP 6.6.1", "in_general": "The crystal is relaxed with density functional theory in VASP, a plane-wave PAW code, using rVV10, a nonlocal van der Waals functional, with spin. DFT starts from a learned potential's guess (PET-MAD or PET-OMat) where that lies near the starting structure, and from the starting structure too where the guess goes far. A few collinear magnetic orders are tried wherever a moment survives, and the relaxation keeps the starting symmetry unless such an order lowers it. All this is at 0 K, for perfectly ordered crystals, without zero-point energy, spin–orbit coupling or a Hubbard U. VASP gives the energies, forces and stresses, and our own optimiser moves the atoms and the cell, with the stress corrected for the finite cutoff.", "caveats": ["This functional's exchange is a GGA's, which makes a magnetic insulator's gap far too narrow, or closes it. In our test rev-vdW-DF2 gave NiCl₂ 1.0 eV, where HSE06 gave 4.2."]}, "notes": ["This functional's exchange is a GGA's, which makes a magnetic insulator's gap far too narrow, or closes it. In our test rev-vdW-DF2 gave NiCl₂ 1.0 eV, where HSE06 gave 4.2."], "structure": {"cell": {"a": 3.756}, "sites": [["Fe", "3c", 0, 0.5, 0.5], ["Pt", "1a", 0, 0, 0]], "relaxed_in": "rVV10", "starting_structure": "a measured one from the Crystallography Open Database", "before_relaxation": {"space_group": "Pm-3m", "cell": {"a": 3.73}, "sites": [["Fe", "3c", 0, 0.5, 0.5], ["Pt", "1a", 0, 0, 0]]}}, "values": {"volume_Å3_per_atom": 13.24, "density_g_per_cm3": 11.37, "formation_energy_eV_per_atom": -0.023, "band_gap_eV": 0.0, "magnetic_order": "ferromagnetic", "net_spin_moment_μB_per_formula_unit": 8.36, "largest_atomic_spin_moment_μB": 2.71}, "measured": ["Measured at an unlisted temperature: a = 3.730 Å (Buschow et al., Journal of Magnetism and Magnetic Materials 38, 1, 1983; COD 1523353). The relaxed volume is 2.1% larger."], "notes_on_the_results": {"notes": ["Relaxed Fe₃Pt: space group Pm-3m, 4 atoms in the primitive cell, 13.24 Å³ per atom, 11.37 g/cm³", "Neighbours: Fe has 8 Fe at 2.66 Å and 4 Pt at 2.66 Å [cuboctahedron]. Pt has 12 Fe at 2.66 Å [cuboctahedron]. The shortest Pt–Pt distance is 3.76 Å.", "Formation energy: −0.023 eV per atom, from ferromagnetic bcc Fe (space group Im-3m) and fcc Pt (space group Fm-3m).", "Magnetism: ferromagnetic, with a net moment of 8.36 μB per formula unit (μ₀M = 1.839 T). The moments within atomic spheres, whose radii are about 0.4 of each atom's shortest bond and so grow with it, are Fe 2.71, Pt 0.42 μB.", "This is the lowest state found from nine collinear starts. On the structure relaxed from parallel spins, rougher runs with fewer k-points give the states these energies in meV per Fe, by the share of Fe–Fe pairs that are opposed: parallel, 0; 1/3 at 2.66 Å and 1/3 at 3.76 Å, +23; 1/4 at 2.66 Å and half at 3.76 Å, +48; 2/3 at 2.66 Å and 1/3 at 3.76 Å, +49. With each relaxed and with the full k-points, the best other state lies 25 meV per Fe higher. The list leaves out further states, from +65 up.", "Band gap (rVV10): none, so it is a metal. The density of states at the Fermi level, averaged over about 0.1 eV, is 1.13 per eV per atom. Its spin polarisation is 56%, in favour of the minority spin."]}, "run_times": {"this_calculation": ["VASP, rVV10 single point, 12 runs: from 18 s (4 atoms, 5×5×5 k-mesh, spin-polarised, light settings) to 13 min (8 atoms, 1,024 k-points, spin-polarised) on 16 vCPUs, summing to 35 min.", "VASP, rVV10 single point (16 atoms, 108 k-points, spin-polarised, light settings): 4.8 min on 32 vCPUs (AMD EPYC).", "The learned potential PET-OMat, finite-difference Hessian to precondition DFT's relaxation, 5 runs: from 7 s to 12 s (both of those: 4 atoms) on 4 vCPUs (AMD EPYC), summing to 46 s.", "VASP, rVV10 relaxation, 5 runs (spin-polarised): from 4.6 min (4 atoms, 500 k-points, 3 steps) to 11 min (8 atoms, 192 k-points, 5 steps) on 16 vCPUs, summing to 36 min.", "VASP, rVV10 single point with band energies (4 atoms, 2,048 k-points, bands at 85 k-points, spin-polarised): 98 s on 16 vCPUs (AMD EPYC).", "Together these used 22 vCPU-hours."]}}